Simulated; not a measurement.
{"formula": "Ca2GeS3", "space_group": "Immm", "property": "band gap under pressure", "method": {"name": "r²SCAN, from cells of slightly less and more volume with the shape and atoms relaxed, at 0 K", "program": "dft", "known_error": "In our tests of r²SCAN on nine mostly stiff crystals without moments, the gap's dE/d ln V was on average 1.0 eV from the measured one and its dE/dP 7 meV per GPa, though a soft crystal's error per GPa can be many times that."}, "notes": ["The remaining notes are on the crystal's structure and ground state.", "The gap in r²SCAN is typically 20 to 30% too narrow, by our tests."], "structure": {"cell": {"a": 3.977, "b": 5.61, "c": 11.949}, "sites": [["Ca", "4i", 0, 0, 0.3341], ["Ge", "2a", 0, 0, 0], ["S", "2d", 0.5, 0, 0.5], ["S", "4j", 0.5, 0, 0.1624]], "relaxed_in": "r²SCAN", "starting_structure": "a calculated one from the Alexandria database"}, "values": {"gap_slope_with_pressure_meV_per_GPa": -25.9, "gap_slope_with_log_volume_eV": 1.65, "least_direct_gap_slope_with_log_volume_eV": 1.05, "hydrostatic_bulk_modulus_GPa": 63.5}, "ground_state": {"method": "r²SCAN", "program": "dft", "energy_above_hull_meV_per_atom": 107, "band_gap_eV": 1.77, "magnetic_order": "none"}, "notes_on_the_results": {"notes": ["With 2% less and more volume (steps of 0.02 in ln V), and the shape and atoms relaxed, the pressure changes by +1.32 and −1.22 GPa, which is a bulk modulus of 63.5 GPa. Each 1% of volume changes a by 0.34%, b by 0.33% and c by 0.33%.", "The r²SCAN gap changes by −34 meV when squeezed and by +31 meV when stretched, so dE/d ln V is 1.65 eV and dE/dP is −25.9 meV per GPa.", "The least direct gap changes by −22 meV when squeezed and by +20 meV when stretched, so its dE/d ln V is 1.05 eV and its dE/dP is −16.6 meV per GPa."]}, "run_times": {"this_property": ["r²SCAN relaxation in a fixed cell, 6 runs (6 atoms, 320 k-points): from 8 s (1 step) to 15 s (3 steps) on 4 vCPUs (AMD EPYC), summing to 69 s.", "r²SCAN single point with band energies, 3 runs (6 atoms, 64 k-points): from 8 s (bands at 45 k-points) to 11 s (bands at 60 k-points) on 4 vCPUs (AMD EPYC), summing to 27 s.", "Together these used 6.4 vCPU-minutes."]}}